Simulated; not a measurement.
{"formula": "LuScO3", "space_group": "Pnma", "property": "infrared spectrum", "method": {"name": "r²SCAN, from the harmonic vibrations at Γ and the Born charges", "program": "dft", "known_error": "In our tests of r²SCAN on 200 measured infrared and Raman lines of 41 crystals, half of the frequencies were within 1.6% and nine in ten within 7%, soft ones worst, but no intensity was compared with a measurement."}, "notes": ["By symmetry, the optical modes are 7Ag + 5B1g + 7B2g + 5B3g, seen in Raman spectra alone; 9B1u + 7B2u + 9B3u, seen in infrared spectra alone; and 8Au, seen in neither.", "Only a few kinds of bond are examined in naming a mode's motion, so it may also stretch others.", "The lines are at their harmonic, transverse frequencies. Stability away from Γ wasn't calculated. Intensities are areas, averaged over directions and for a mole of the formula as it's written. A relative one has the largest as 100, and is null where symmetry forbids the line. Brackets give the direction of the field that is absorbed. Only the main shares of the kinetic energy are given.", "The remaining notes are on the crystal's structure and ground state.", "The gap in r²SCAN is typically 20 to 30% too narrow, by our tests."], "caution": "Some of these results are doubtful; see the notes after them.", "structure": {"cell": {"a": 5.647, "b": 7.896, "c": 5.338}, "sites": [["Lu", "4c", 0.0639, 0.25, 0.4772], ["Sc", "4a", 0, 0, 0], ["O", "4c", 0.4362, 0.25, 0.6392], ["O", "8d", 0.1922, 0.5729, 0.6887]], "relaxed_in": "r²SCAN", "starting_structure": "a calculated one from the Materials Project"}, "values": {"infrared_active_lines": 25, "strongest_line_cm-1": 343, "its_intensity_km_per_mol": 565, "total_intensity_km_per_mol": 5007, "highest_polar_longitudinal_frequency_cm-1": 711, "lines": [{"frequency_cm-1": 73, "symmetry": "Au", "relative_intensity": null, "raman_active": false, "kinetic_energy": "Lu 64%, O 29%"}, {"frequency_cm-1": 90, "symmetry": "B2u (∥ b)", "relative_intensity": 50, "raman_active": false, "kinetic_energy": "O 75%, Lu 16%", "motion": "stretches Lu–O"}, {"frequency_cm-1": 90, "symmetry": "B3g", "relative_intensity": null, "raman_active": true, "kinetic_energy": "Lu 88%"}, {"frequency_cm-1": 92, "symmetry": "B3u (∥ a)", "relative_intensity": 3, "raman_active": false, "kinetic_energy": "Lu 82%"}, {"frequency_cm-1": 104, "symmetry": "B1g", "relative_intensity": null, "raman_active": true, "kinetic_energy": "Lu 77%, O 23%"}, {"frequency_cm-1": 105, "symmetry": "Ag", "relative_intensity": null, "raman_active": true, "kinetic_energy": "Lu 96%"}, {"frequency_cm-1": 109, "symmetry": "B1u (∥ c)", "relative_intensity": 4, "raman_active": false, "kinetic_energy": "Lu 86%"}, {"frequency_cm-1": 111, "symmetry": "B2g", "relative_intensity": null, "raman_active": true, "kinetic_energy": "Lu 97%"}, {"frequency_cm-1": 124, "symmetry": "Ag", "relative_intensity": null, "raman_active": true, "kinetic_energy": "Lu 84%, O 16%"}, {"frequency_cm-1": 148, "symmetry": "Au", "relative_intensity": null, "raman_active": false, "kinetic_energy": "O 48%, Lu 34%, Sc 18%", "motion": "stretches Lu–O"}, {"frequency_cm-1": 156, "symmetry": "B2g", "relative_intensity": null, "raman_active": true, "kinetic_energy": "Lu 99%"}, {"frequency_cm-1": 174, "symmetry": "B1u (∥ c)", "relative_intensity": 52, "raman_active": false, "kinetic_energy": "O 53%, Lu 28%, Sc 19%", "motion": "stretches Lu–O"}, {"frequency_cm-1": 190, "symmetry": "B2u (∥ b)", "relative_intensity": 0, "raman_active": false, "kinetic_energy": "Sc 80%"}, {"frequency_cm-1": 196, "symmetry": "B3u (∥ a)", "relative_intensity": 37, "raman_active": false, "kinetic_energy": "O 43%, Lu 30%, Sc 27%", "motion": "stretches Lu–O"}, {"frequency_cm-1": 210, "symmetry": "Au", "relative_intensity": null, "raman_active": false, "kinetic_energy": "Sc 80%, O 19%"}, {"frequency_cm-1": 217, "symmetry": "B1g", "relative_intensity": null, "raman_active": true, "kinetic_energy": "O 83%, Lu 17%", "motion": "stretches Lu–O"}, {"frequency_cm-1": 240, "symmetry": "B3u (∥ a)", "relative_intensity": 21, "raman_active": false, "kinetic_energy": "Sc 60%, O 34%"}, {"frequency_cm-1": 249, "symmetry": "Au", "relative_intensity": null, "raman_active": false, "kinetic_energy": "Sc 74%, O 25%"}, {"frequency_cm-1": 258, "symmetry": "Ag", "relative_intensity": null, "raman_active": true, "kinetic_energy": "O 82%, Lu 18%", "motion": "stretches Lu–O"}, {"frequency_cm-1": 269, "symmetry": "B2u (∥ b)", "relative_intensity": 80, "raman_active": false, "kinetic_energy": "Sc 80%, O 19%"}, {"frequency_cm-1": 290, "symmetry": "B3u (∥ a)", "relative_intensity": 16, "raman_active": false, "kinetic_energy": "O 86%"}, {"frequency_cm-1": 292, "symmetry": "B3g", "relative_intensity": null, "raman_active": true, "kinetic_energy": "O 88%", "motion": "stretches Lu–O"}, {"frequency_cm-1": 293, "symmetry": "B1u (∥ c)", "relative_intensity": 4, "raman_active": false, "kinetic_energy": "Sc 81%, O 16%"}, {"frequency_cm-1": 295, "symmetry": "B1u (∥ c)", "relative_intensity": 74, "raman_active": false, "kinetic_energy": "Sc 61%, O 36%"}, {"frequency_cm-1": 327, "symmetry": "Ag", "relative_intensity": null, "raman_active": true, "kinetic_energy": "O 99%", "motion": "stretches Lu–O"}, {"frequency_cm-1": 329, "symmetry": "B2g", "relative_intensity": null, "raman_active": true, "kinetic_energy": "O 98%", "motion": "stretches Lu–O"}, {"frequency_cm-1": 340, "symmetry": "Au", "relative_intensity": null, "raman_active": false, "kinetic_energy": "Sc 57%, O 42%"}, {"frequency_cm-1": 343, "symmetry": "B3u (∥ a)", "relative_intensity": 100, "raman_active": false, "kinetic_energy": "Sc 63%, O 37%"}, {"frequency_cm-1": 350, "symmetry": "B2u (∥ b)", "relative_intensity": 26, "raman_active": false, "kinetic_energy": "O 56%, Sc 36%", "motion": "stretches Lu–O"}, {"frequency_cm-1": 352, "symmetry": "B1u (∥ c)", "relative_intensity": 0, "raman_active": false, "kinetic_energy": "O 66%, Sc 28%"}, {"frequency_cm-1": 364, "symmetry": "B2g", "relative_intensity": null, "raman_active": true, "kinetic_energy": "O 99%"}, {"frequency_cm-1": 379, "symmetry": "B3u (∥ a)", "relative_intensity": 22, "raman_active": false, "kinetic_energy": "Sc 55%, O 35%"}, {"frequency_cm-1": 383, "symmetry": "B1u (∥ c)", "relative_intensity": 83, "raman_active": false, "kinetic_energy": "O 52%, Sc 42%", "motion": "stretches Sc–O"}, {"frequency_cm-1": 389, "symmetry": "B1g", "relative_intensity": null, "raman_active": true, "kinetic_energy": "O 97%", "motion": "stretches Lu–O and Sc–O"}, {"frequency_cm-1": 399, "symmetry": "B2u (∥ b)", "relative_intensity": 94, "raman_active": false, "kinetic_energy": "Sc 66%, O 34%", "motion": "stretches Sc–O"}, {"frequency_cm-1": 403, "symmetry": "Au", "relative_intensity": null, "raman_active": false, "kinetic_energy": "O 55%, Sc 44%", "motion": "stretches Sc–O"}, {"frequency_cm-1": 421, "symmetry": "Au", "relative_intensity": null, "raman_active": false, "kinetic_energy": "O 86%", "motion": "stretches Sc–O"}, {"frequency_cm-1": 449, "symmetry": "B3u (∥ a)", "relative_intensity": 88, "raman_active": false, "kinetic_energy": "O 72%, Sc 26%", "motion": "stretches Sc–O and Lu–O"}, {"frequency_cm-1": 450, "symmetry": "B3g", "relative_intensity": null, "raman_active": true, "kinetic_energy": "O 100%", "motion": "stretches Sc–O"}, {"frequency_cm-1": 459, "symmetry": "B1u (∥ c)", "relative_intensity": 63, "raman_active": false, "kinetic_energy": "O 61%, Sc 38%", "motion": "stretches Sc–O and Lu–O"}, {"frequency_cm-1": 461, "symmetry": "Ag", "relative_intensity": null, "raman_active": true, "kinetic_energy": "O 99%", "motion": "stretches Lu–O"}, {"frequency_cm-1": 463, "symmetry": "B2u (∥ b)", "relative_intensity": 4, "raman_active": false, "kinetic_energy": "O 99%", "motion": "stretches Sc–O"}, {"frequency_cm-1": 474, "symmetry": "B3g", "relative_intensity": null, "raman_active": true, "kinetic_energy": "O 100%", "motion": "stretches Lu–O"}, {"frequency_cm-1": 480, "symmetry": "Ag", "relative_intensity": null, "raman_active": true, "kinetic_energy": "O 100%"}, {"frequency_cm-1": 483, "symmetry": "B2u (∥ b)", "relative_intensity": 3, "raman_active": false, "kinetic_energy": "O 89%", "motion": "stretches Sc–O"}, {"frequency_cm-1": 491, "symmetry": "B2g", "relative_intensity": null, "raman_active": true, "kinetic_energy": "O 99%", "motion": "stretches Lu–O"}, {"frequency_cm-1": 504, "symmetry": "B1g", "relative_intensity": null, "raman_active": true, "kinetic_energy": "O 100%", "motion": "stretches Sc–O"}, {"frequency_cm-1": 515, "symmetry": "B3u (∥ a)", "relative_intensity": 26, "raman_active": false, "kinetic_energy": "O 96%", "motion": "stretches Sc–O and Lu–O"}, {"frequency_cm-1": 523, "symmetry": "B1u (∥ c)", "relative_intensity": 0, "raman_active": false, "kinetic_energy": "O 98%", "motion": "stretches Lu–O"}, {"frequency_cm-1": 527, "symmetry": "Au", "relative_intensity": null, "raman_active": false, "kinetic_energy": "O 95%", "motion": "stretches Sc–O"}, {"frequency_cm-1": 528, "symmetry": "Ag", "relative_intensity": null, "raman_active": true, "kinetic_energy": "O 100%", "motion": "stretches Sc–O"}, {"frequency_cm-1": 561, "symmetry": "B2g", "relative_intensity": null, "raman_active": true, "kinetic_energy": "O 100%", "motion": "stretches Lu–O"}, {"frequency_cm-1": 564, "symmetry": "B1u (∥ c)", "relative_intensity": 25, "raman_active": false, "kinetic_energy": "O 96%", "motion": "stretches Lu–O and Sc–O"}, {"frequency_cm-1": 579, "symmetry": "B3u (∥ a)", "relative_intensity": 7, "raman_active": false, "kinetic_energy": "O 73%, Sc 26%", "motion": "stretches Lu–O and Sc–O"}, {"frequency_cm-1": 594, "symmetry": "B1g", "relative_intensity": null, "raman_active": true, "kinetic_energy": "O 97%", "motion": "stretches Sc–O"}, {"frequency_cm-1": 671, "symmetry": "B3g", "relative_intensity": null, "raman_active": true, "kinetic_energy": "O 100%", "motion": "stretches Sc–O"}, {"frequency_cm-1": 676, "symmetry": "B2g", "relative_intensity": null, "raman_active": true, "kinetic_energy": "O 100%", "motion": "stretches Sc–O"}]}, "ground_state": {"method": "r²SCAN", "program": "dft", "energy_above_hull_meV_per_atom": 43, "magnetic_order": "none"}, "notes_on_the_results": {"notes": ["The second strongest line, at 399 cm⁻¹, is 94% as strong as the strongest, so a small error could make them change places.", "The Born charges, as means over directions and each element's atoms, are 3.70 for Lu, 4.00 for Sc and −2.57 for O. A line's dipole needn't follow from the mean Born charges, since their principal values run from −3.22 to −1.89 for O."]}, "run_times": {"this_property": ["r²SCAN DFPT Γ-point phonons, permittivity and Born charges with their ground state (20 atoms, 36 k-points, further k-points of its own for the field's response): 43 s on 16 vCPUs (AMD EPYC)."]}}